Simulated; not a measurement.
{"formula": "Ba2BiZnO6", "space_group": "Fm-3m", "property": "relaxed structure and formation energy", "method": {"name": "r²SCAN", "program": "dft", "known_error": "On oxides and halides in our tests, it missed measured formation enthalpies by 0.07 eV per atom and volumes by 1% on average. Its competing phases and elements may have used any of our builds. Put on one zero, their energies agreed within 0.13 meV per atom in nine of ten, but about one magnetic run in fifty ended in another state."}, "notes": ["A learned potential took the relaxation's first steps, and DFT finished it. No distortion of lower symmetry was looked for, except any that an order of spins or orbitals brings, so the crystal may be unstable against one.", "The values with spin–orbit coupling rest on a further run, with no atom moved and the spins started along c. All the others leave it out. In our tests on four compounds of Pb, formation energies lay 0.12 eV per atom below measured enthalpies on average without the coupling, and 0.03 below with it.", "The hull is built from a list of measured and predicted phases of these elements, in the same method. Most of those were relaxed by a learned potential and then loosely by DFT, which in a few left the potential's cell as it was.", "Without spin–orbit coupling, which lowers free atoms of Tl, Pb, Bi and Po, the cohesive energy is too high.", "The states at the Fermi level are averaged over about 0.1 eV.", "The formation energy is relative to bcc Ba, rhombohedral Bi, hcp Zn and O₂ molecules.", "Our list of phases has no other structure of this formula, so none was compared.", "r²SCAN can give a metal moments that are too large, or that the real one lacks, and can choose the wrong order."], "caution": "Some of these results are doubtful; see the notes after them.", "structure": {"cell": {"a": 8.306}, "sites": [["Ba", "8c", 0.25, 0.25, 0.25], ["Bi", "4a", 0, 0, 0], ["Zn", "4b", 0.5, 0.5, 0.5], ["O", "24e", 0.2522, 0, 0]], "relaxed_in": "r²SCAN", "before_relaxation": {"source": "a calculated one from the Open Quantum Materials Database", "space_group": "Fm-3m", "cell": {"a": 8.305}, "sites": [["Ba", "8c", 0.25, 0.25, 0.25], ["Bi", "4a", 0, 0, 0], ["Zn", "4b", 0.5, 0.5, 0.5], ["O", "24e", 0.2531, 0, 0]]}}, "values": {"formation_energy_eV_per_atom": -1.895, "energy_above_hull_meV_per_atom": 69, "cohesive_energy_eV_per_atom": 4.38, "band_gap_eV": 0.0, "states_at_fermi_level_per_eV_per_atom": 0.53, "unenhanced_sommerfeld_coefficient_mJ_per_K2_per_mol_of_atoms": 1.26, "density_g_per_cm3": 7.48, "volume_Å3_per_atom": 14.32, "magnetic_order": "ferromagnetic", "kind_of_order_is_decided_in_this_method": true, "net_moment_μB_per_formula_unit": 0.97, "formation_energy_with_spin_orbit_eV_per_atom": -1.85, "band_gap_with_spin_orbit_eV": 0.0, "states_at_fermi_level_with_spin_orbit_per_eV_per_atom": 0.54, "dimensions_of_bonding": 3, "is_polar": false, "nearest_neighbours_Å": {"Zn–O": 2.06, "Bi–O": 2.09, "Ba–O": 2.94}, "neighbours": {"Ba": "12 O at 2.94 Å [BaO₁₂ cuboctahedron]", "Bi": "6 O at 2.09 Å [BiO₆ octahedron]", "Zn": "6 O at 2.06 Å [ZnO₆ octahedron]", "O": "1 Zn at 2.06 Å, 1 Bi at 2.09 Å (Zn–O–Bi 180°) and 4 Ba at 2.94 Å"}, "shortest_distances_of_other_pairs_Å": {"Ba–Bi": 3.6, "Ba–Zn": 3.6}, "lowest_mixture_of_other_formulas": [{"formula": "Ba3Bi2ZnO9", "space_group": "P-3m1", "share_of_atoms": 0.75, "formation_energy_eV_per_atom": -1.983, "structure_is_from": "Alexandria"}, {"formula": "BaO2", "space_group": "I4/mmm", "share_of_atoms": 0.15, "formation_energy_eV_per_atom": -2.087, "structure_is_from": "the Materials Project"}, {"formula": "ZnO", "space_group": "P6_3mc", "share_of_atoms": 0.1, "formation_energy_eV_per_atom": -1.636, "structure_is_from": "the Materials Project"}], "energy_above_that_mixture_meV_per_atom": 69}, "notes_on_the_results": {"notes": ["Through its 12 O, Ba shares faces with 6 Ba, 4 Bi and 4 Zn, and corners with 12 Ba. Through its 6 O, Bi shares faces with 8 Ba, and corners with 6 Zn. Through its 6 O, Zn shares faces with 8 Ba, and corners with 6 Bi.", "The crystal's carriers and moments are those of holes in its anions' p bands. A functional without exact exchange spreads such holes too far, and so can a hybrid on the same symmetric structure. A real crystal would probably trap them, on single anions or in bonds between two, and not be a magnetic metal."]}, "run_times": {"relaxation_and_ground_state": ["The learned potential PET-MAD, first guess at the structure, which DFT may not use (10 atoms): 15 s on 4 vCPUs (AMD EPYC).", "r²SCAN single point, 13 runs: from 7 s (10 atoms, 6×6×6 k-mesh, light settings) to 30 s (10 atoms, 6×6×6 k-mesh, spin-polarised, light settings) on 4 vCPUs (AMD EPYC), summing to 3.6 min.", "r²SCAN single point, 2 runs (20 atoms, 108 k-points, spin-polarised, light settings): 8 to 9 s each on 16 vCPUs (AMD EPYC).", "r²SCAN relaxation (10 atoms, 7×7×7 k-mesh, spin-polarised, 5 steps): 9 s on 16 vCPUs (AMD EPYC).", "r²SCAN single point with band energies (10 atoms, 9×9×9 k-mesh, bands at 68 k-points, spin-polarised): 10 s on 16 vCPUs (AMD EPYC).", "r²SCAN single point with band energies (10 atoms, 9×9×9 k-mesh, bands at 2 k-points, spin-polarised): 16 s on 4 vCPUs (AMD EPYC).", "r²SCAN single point with density of states (10 atoms, 5×5×5 k-mesh, 10×10×10 k-mesh for the density of states, spin-polarised): 19 s on 4 vCPUs (AMD EPYC).", "r²SCAN+SOC single point with density of states (10 atoms, 5×5×5 k-mesh, 10×10×10 k-mesh for the density of states): 24 s on 16 vCPUs (AMD EPYC).", "Together these used 34 vCPU-minutes."]}}